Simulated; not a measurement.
{"formula": "CuInI3Br", "space_group": "P1", "property": "spin–orbit splittings at the band edges", "method": {"name": "r²SCAN with spin–orbit coupling", "program": "dft", "known_error": "In our tests on 11 semiconductors with no atom heavier than tellurium, r²SCAN's split-off energies were typically 5% under the measured ones (in Carrier and Wei, arXiv:cond-mat/0403409), while its gaps are usually too narrow, and its spin splittings have had only one test against measurement (Sakano et al., arXiv:1205.3005)."}, "notes": ["The bands, and so the gap, were made self-consistent with spin–orbit coupling, with no atom moved.", "Coordinates of k are in the reciprocal axes of the conventional cell.", "The remaining notes are on the crystal's structure and ground state.", "r²SCAN binds monovalent Cu in halides too weakly against divalent Cu and the metal, by 0.3 to 0.5 eV for each Cu atom in our tests against measurement. So it makes the real CuCl, CuBr and CuI unstable, and halides with less Cu too stable.", "r²SCAN+rVV10 puts Cu's and Ag's filled d levels too high, so such a compound's gap is typically 1 to 2 eV too narrow, and can close.", "With spin–orbit coupling a gap in r²SCAN+rVV10 is usually too narrow, so it needn't be nearer the real one than the gap without."], "values": {"r²SCAN_gap_without_the_coupling_eV": 1.57, "r²SCAN_gap_with_the_coupling_eV": 1.46, "valence_top_at": "near k = (0.01, 0.01, 0.01)", "conduction_bottom_at": "near k = (0.01, 0, −0.01)", "valence_split_off_energy_eV": 0.3, "valence_spin_splitting_meV": 9, "valence_spin_splitting_coefficient_α_eV_Å": 0.19, "conduction_spin_splitting_meV": 6, "conduction_spin_splitting_coefficient_α_eV_Å": 0.3}, "structure": {"cell": {"a": 5.999, "b": 6.06, "c": 7.201, "alpha": 114.47, "beta": 113.53, "gamma": 90.4}, "sites": [["Cu", "1a", 0, 0, 0], ["In", "1a", 0.2436, 0.7503, 0.5078], ["I", "1a", 0.3847, 0.3594, 0.2444], ["I", "1a", 0.6381, 0.1468, 0.7668], ["I", "1a", 0.8483, 0.8759, 0.2395], ["Br", "1a", 0.1189, 0.6381, 0.765]], "relaxed_in": "r²SCAN+rVV10", "starting_structure": "a calculated one from the Open Quantum Materials Database"}, "ground_state": {"method": "r²SCAN+rVV10", "program": "dft", "energy_above_hull_meV_per_atom": 23, "magnetic_order": "none"}, "notes_on_the_results": {"notes": ["Without the coupling, the valence edge at Γ has three levels within 123 meV. With it, the second pair of levels there lies 86 meV lower than the first, and the third 352 meV lower. That fits one threefold level which the crystal field has split, with a split-off energy of 296 meV, though the levels' orbitals weren't examined.", "Without the coupling, the conduction edge isn't a threefold level that lies clear of the other bands, so it gets no split-off energy.", "Spins at the valence edge: the band's two branches lie 9.5 meV apart. The edge lies 0.030 Å⁻¹ from Γ, where time reversal makes them meet, and 1.6 meV higher than the band there. Near Γ they part by 2αk, with a linear coefficient α of 0.19 eV Å roughly along [1 2 3] and 0.08 across it. The spins keep mostly to one axis, along [3 −1 1]. Their component along it makes up 94% of their squared length, with each direction of k weighted by its splitting squared. But the spin–orbit field that splits the branches keeps less to one axis than the spins do, since they follow it more fully along some axes than along others. The field's share, which is the largest α² over the sum of α² along α's three principal axes, is 76%, and counts as the overall share. Rashba's pattern makes up 66% of the spins' squared length, with the same weights.", "Spins at the conduction edge: the band's two branches lie 5.8 meV apart. The edge lies 0.012 Å⁻¹ from Γ, where time reversal makes them meet, and 1.6 meV lower than the band there. Near Γ they part by 2αk, with a linear coefficient α of 0.30 eV Å roughly along [2 −3 −2], 0.21 roughly along [2 0 3], and next to nothing at right angles to both. The spins mix Rashba's pattern with Dresselhaus's. Their component along any one axis makes up at most 66% of their squared length, with each direction of k weighted by its splitting squared. Rashba's pattern makes up 69% of the spins' squared length, with the same weights."]}, "run_times": {"this_property": ["r²SCAN single point, 2 runs (6 atoms): 15 s (48 k-points) and 48 s (180 k-points) on 4 vCPUs (Intel Xeon).", "r²SCAN single point with band energies (6 atoms, 48 k-points, bands at 196 k-points): 15 s on 16 vCPUs (Intel Xeon).", "r²SCAN single point with band energies (6 atoms, 48 k-points, bands at 7 k-points): 13 s on 4 vCPUs (Intel Xeon).", "r²SCAN+SOC single point with band energies (6 atoms, 48 k-points, with a search for the band edges over many further k-points): 33 s on 16 vCPUs (Intel Xeon).", "Together these used 18 vCPU-minutes."]}}